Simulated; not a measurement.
{"formula": "Ti3AuZn2", "space_group": "P4/mmm", "property": "a calculation that gave no result", "of": {"calculation": "magnetocrystalline anisotropy", "settings": {"functional": "r2SCAN", "self-consistent": false}}, "method": {"name": "magnetocrystalline anisotropy, for the crystal as relaxed in r²SCAN", "program": "dft"}, "notes": ["The remaining notes are on the crystal's structure and ground state.", "r²SCAN can give a metal moments that are too large, or that the real one lacks, and can choose the wrong order."], "caution": "The crystal's structure or ground state is in some doubt; see the notes after the results.", "structure": {"cell": {"a": 2.858, "c": 11.683}, "sites": [["Ti", "1a", 0, 0, 0], ["Ti", "2g", 0, 0, 0.3255], ["Au", "1d", 0.5, 0.5, 0.5], ["Zn", "2h", 0.5, 0.5, 0.1635]], "relaxed_in": "r²SCAN", "starting_structure": "a calculated one from the Alexandria database"}, "ground_state": {"method": "r²SCAN", "program": "dft", "energy_above_hull_meV_per_atom": 41, "magnetic_order": "antiferromagnetic", "kind_of_order_is_decided_in_this_method": false}, "notes_on_the_results": {"notes": ["The anisotropy is not settled, since the spins' response to spin–orbit coupling could not be solved.", "The remaining notes are on the crystal's structure and ground state.", "The magnetic order is undecided, since the lowest states are too close to rank with confidence."]}, "run_times": {"this_calculation": ["r²SCAN single point with force-theorem magnetic anisotropy, stopped by an error (12 atoms, 196 k-points, spin-polarised): 29 s on 16 vCPUs (AMD EPYC)."]}}